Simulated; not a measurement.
{"formula": "InBO3", "space_group": "R-3c", "property": "spin–orbit splittings at the band edges", "method": {"name": "r²SCAN with spin–orbit coupling", "program": "dft", "known_error": "In our tests on 11 semiconductors with no atom heavier than tellurium, r²SCAN's split-off energies were typically 5% under the measured ones (in Carrier and Wei, arXiv:cond-mat/0403409), while its gaps are usually too narrow, and its spin splittings have had only one test against measurement (Sakano et al., arXiv:1205.3005)."}, "notes": ["The bands, and so the gap, were made self-consistent with spin–orbit coupling, with no atom moved.", "The crystal has an inversion, which with time reversal keeps every level twofold, so no band's spins are split.", "Coordinates of k are in the reciprocal axes of the conventional cell.", "The remaining notes are on the crystal's structure and ground state.", "The gap in r²SCAN is typically 20 to 30% too narrow, by our tests."], "values": {"r²SCAN_gap_without_the_coupling_eV": 3.58, "r²SCAN_gap_with_the_coupling_eV": 3.58, "valence_top_at": "zone-boundary point k = (0, 0.5, 1)", "conduction_bottom_at": "Γ", "valence_spin_splitting_meV": 0, "valence_spin_splitting_coefficient_α_eV_Å": 0, "conduction_spin_splitting_meV": 0, "conduction_spin_splitting_coefficient_α_eV_Å": 0}, "measured": ["Measured: band gap 5.3 eV (calcite type, powder).", "Measured: band gap 5.4 eV (powder)."], "structure": {"cell": {"a": 4.841, "c": 15.513}, "sites": [["In", "6b", 0, 0, 0], ["B", "6a", 0, 0, 0.25], ["O", "18e", 0.2844, 0, 0.25]], "relaxed_in": "r²SCAN", "starting_structure": "a measured one from the Crystallography Open Database"}, "ground_state": {"method": "r²SCAN", "program": "dft", "energy_above_hull_meV_per_atom": 0, "magnetic_order": "none"}, "notes_on_the_results": {"notes": ["Without the coupling, neither edge is a threefold level that lies clear of the other bands, so no split-off energy is given."]}, "run_times": {"this_property": ["r²SCAN+SOC single point with band energies (10 atoms, 108 k-points, with a search for the band edges): 21 s on 16 vCPUs (AMD EPYC)."]}}